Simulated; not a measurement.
{"property": "core-level binding energies and their shifts (XPS)", "surface": "bare RuAl(110)", "species": "BCl3 (boron trichloride), adsorbed whole. 2 of its Cl are each bonded to 1 Ru of the surface.", "structure_from": "r²SCAN+rVV10 in our DFT code relaxed it, after a search with a learned potential. It's the lowest structure found in which the adsorbate stays whole, but the search also met a lower product of a reaction. In that functional it lies at -0.85 eV from the clean slab and the free adsorbate.", "series": ["Core levels after adsorption of chlorinating gases on bare RuAl(110), changing the gas", "Core levels after adsorption of compounds of B on bare RuAl(110), changing the ligands", "Core levels after adsorption of the compounds MCl3 on bare RuAl(110), changing the central atom M", "Core levels after adsorption of BCl3 on bare silicides and aluminides, changing the compound"], "slab": "The slab was cut from the bulk crystal, with 4 atomic layers. The lowest 2 are held at the bulk's places. Here its cell has 32 Ru, 32 Al, B and 3 Cl in all, on 1.00 nm², which makes 1.00 of the added species per nm².", "definition": "A binding energy is the energy that takes one electron out of that atom's core shell, with the other electrons relaxed and the nuclei held, as in the main line of an X-ray photoelectron spectrum (XPS). It counts from the Fermi level. For a shift from a gas, the clean face's work function is added. A shift is this line less the other, so that a positive one is a higher binding energy. Its initial-state part is the change in the depth of the shell's Kohn–Sham level without a hole, and its final-state part is the rest, which is negative where the hole is better screened. Satellites, multiplets and vibrations are left out.", "method": "Plane-wave PAW DFT in VASP 6.6.1, in r²SCAN, RPBE and PBEsol, all on that one structure, with a cutoff of 450 eV, real-space projectors, Gaussian smearing of 0.15 eV, a Γ-centred 3×3 mesh, and the Coulomb kernel cut off across the vacuum. The PAW files are Ru, Al_GW, B and Cl_GW. Each energy is the difference of two self-consistent total energies, with and without the hole (ΔSCF). The hole is spherical and has no spin, and the rest of the core is frozen. The runs have no spin. The electron goes to the Fermi level. Our own classical correction, for a charge and its mirror image with the calculated dipole, takes out the repulsion of the hole's periodic images. Charges are Bader's, from critic2, and count the hole's own. They're only a rough guide to a shift, since a hole makes its atom's basin swell, and the border between two atoms of one element moves easily. So a species' gain of Bader electrons overstates what the hole draws from the slab, most of all where its atom is bonded to the surface. A bond here is a distance within about 0.4 Å of the sum of two covalent radii.", "scale": "The calculation gives only differences, so each functional is made to match one measured line of each element, which no shift depends on: B 1s at 199.98 eV in BCl3 gas (as given by Beach, 1985); Cl 2p3/2 at 207.39 eV in HCl gas (as given by Beach, 1985); Ru 3d5/2 at 280 eV from the Fermi level in ruthenium (as given by the X-Ray Data Booklet); Al 2p3/2 at 72.7 eV from the Fermi level in aluminium (as given by Preobrajenski et al., 2021).", "known_errors": "Our lab check was on faces of metals, clean and with atoms or small molecules. r²SCAN missed 19 measured shifts of the substrate's own top atoms by 0.07 eV on average, or 20% of their mean size (RPBE by 0.06 eV and PBEsol by 0.06 eV), and by 0.1 at most, and had the right sign in 15 of the 15 of 0.2 eV or more. It missed 34 binding energies by 0.20 eV on average, or 0.05% (RPBE by 0.26 eV and PBEsol by 0.27 eV), and by 0.7 at most. In a change of those from one species or surface to another it missed by 0.29 eV, or 23% of the changes' mean size. That met our own marks. It had no case like this one, with such a species on this sort of substrate, so these values' errors may be larger. The scale of Ru and Al is set in a metallic crystal, and carries over to other materials less well. On such scales r²SCAN's binding energies of gases were off from measurements by -0.1 to +0.1 eV for Sn, -1.2 to -0.3 eV for Ti, -1.1 to -0.3 eV for Cr, +0.3 to +0.4 eV for Fe and +0.2 to +0.9 eV for Co (at most 0.3%), and no other element was tested. A distance between such a line and another element's has that error too, and shifts between like compounds should be surer. On the molecules by which we chose the PAW files, r²SCAN's shifts differed on average from those of all-electron PySCF, whose whole core relaxes, by 0.10 eV for B (3%; 5 molecules; 0.12 eV in the final-state part alone), 0.09 eV for Cl (3%; 7 molecules; 0.03 eV in the final-state part alone), 0.34 eV for Ru (5%; 3 molecules; 0.07 eV in the final-state part alone) and 0.15 eV for Al (6%; 6 molecules; 0.09 eV in the final-state part alone). In tests on Al, Cu or Ru, a line moved by 0.02 eV on average and 0.07 at most with the holes twice as far apart, at the same coverage (6 holes, in PBEsol); by 0.01 eV on average and 0.02 at most with a finer k-mesh (6 holes, in PBEsol); by 0.04 eV on average and 0.14 at most with a cutoff of 600 eV and exact projectors (6 holes, in r²SCAN). At the top of a tall species the holes' distance moved one by 0.11 eV. No thicker slab of a metal was tested. No shift of a surface species from a free molecule was checked against measurements, and such a one also has the error of the face's vacuum level. The lines are for this coverage, and include the field of the species in the other cells. In three PBEsol tests outside metals, a quarter of the coverage moved a line by 0.14 to 0.37 eV, or 14 to 27% of the species' change to the vacuum level. A line also depends on its structure: bonds 0.02 Å shorter moved one molecule's Hf 4f by 0.22 eV.", "substrate": {"about": "Its own lines are of a hole in a supercell of 128 atoms of the bulk crystal, at the slab's calculated lattice. The scales' crystals have lattices of their own, so even a pure metal's line can differ a little from the one that sets its scale.", "binding_energy_eV": {"Ru 3d5/2": {"r²SCAN": 278.67, "RPBE": 278.71, "PBEsol": 278.68}, "Al 2p3/2": {"r²SCAN": 71.62, "RPBE": 71.71, "PBEsol": 71.67}}, "clean_face's_work_function_eV": {"r²SCAN": 4.75, "RPBE": 4.58, "PBEsol": 4.8}, "work_function_with_the_species_in_r²SCAN_eV": 4.13}, "lines": [{"line": "B 1s", "atom": "B1", "which_is": "B in BCl3, bonded to 3 Cl", "atoms_like_it_with_itself": 1, "bond_lengths_ang": {"Cl": [1.73, 1.75, 1.75]}, "height_over_the_clean_face's_outermost_heavy_atom_ang": 3.5, "binding_energy_eV": {"r²SCAN": 191.65, "RPBE": 191.74, "PBEsol": 191.72}, "shifts": [{"from": "free BCl3's B bonded to 3 Cl", "eV": {"r²SCAN": -3.59, "RPBE": -3.66, "PBEsol": -3.46}, "initial-state_part_in_r²SCAN_eV": 0.79, "final-state_part_in_r²SCAN_eV": -4.38}], "in_r²SCAN": {"bader_charge_without_and_with_the_hole_e": [2.03, 0.45], "species'_gain_of_bader_electrons_with_the_hole": 1.13, "correction_for_the_hole's_images_already_included_eV": -0.01}}, {"line": "Cl 2p3/2", "atom": "Cl2", "which_is": "Cl in BCl3, bonded to B, and to Ru of the surface", "atoms_like_it_with_itself": 2, "bond_lengths_ang": {"B": [1.75], "surface Ru": [2.55]}, "height_over_the_clean_face's_outermost_heavy_atom_ang": 2.6, "binding_energy_eV": {"r²SCAN": 200.76, "RPBE": 200.66, "PBEsol": 200.66}, "shifts": [{"from": "free BCl3's Cl bonded to B", "eV": {"r²SCAN": -1.37, "RPBE": -1.54, "PBEsol": -1.41}, "initial-state_part_in_r²SCAN_eV": 1.44, "final-state_part_in_r²SCAN_eV": -2.81}], "in_r²SCAN": {"bader_charge_without_and_with_the_hole_e": [-0.69, -0.15], "species'_gain_of_bader_electrons_with_the_hole": 0.65, "correction_for_the_hole's_images_already_included_eV": -0.01}}, {"line": "Cl 2p3/2", "atom": "Cl3", "which_is": "Cl in BCl3, bonded to B", "atoms_like_it_with_itself": 1, "bond_lengths_ang": {"B": [1.73]}, "height_over_the_clean_face's_outermost_heavy_atom_ang": 5.2, "doubt": "The hole draws much of an electron from the slab, although it lies over 4 Å above the surface. That state may be weak in a spectrum, whose main line would then lie higher.", "binding_energy_eV": {"r²SCAN": 200.76, "RPBE": 200.65, "PBEsol": 200.62}, "shifts": [{"from": "free BCl3's Cl bonded to B", "eV": {"r²SCAN": -1.37, "RPBE": -1.55, "PBEsol": -1.45}, "initial-state_part_in_r²SCAN_eV": 0.94, "final-state_part_in_r²SCAN_eV": -2.31}], "in_r²SCAN": {"bader_charge_without_and_with_the_hole_e": [-0.69, -0.08], "species'_gain_of_bader_electrons_with_the_hole": 0.83, "correction_for_the_hole's_images_already_included_eV": -0.13}}, {"line": "Ru 3d5/2", "atom": "Ru4", "which_is": "surface Ru bonded to 6 Al and 4 Ru, and to Cl of the species", "atoms_like_it_with_itself": 2, "bond_lengths_ang": {"Al": [2.58, 2.58, 2.6, 2.6, 2.61, 2.62], "Ru": [2.99, 2.99, 3.03, 3.03], "species Cl": [2.55]}, "height_over_the_clean_face's_outermost_heavy_atom_ang": 0.1, "binding_energy_eV": {"r²SCAN": 278.68, "RPBE": 278.71, "PBEsol": 278.71}, "shifts": [{"from": "the substrate's own line", "eV": {"r²SCAN": 0.01, "RPBE": 0.0, "PBEsol": 0.03}, "initial-state_part_in_r²SCAN_eV": 0.11, "final-state_part_in_r²SCAN_eV": -0.1}], "in_r²SCAN": {"bader_charge_without_and_with_the_hole_e": [-1.65, -1.48], "correction_for_the_hole's_images_already_included_eV": 0.0}}], "agreement_of_the_functionals": {"shifts_whose_sign_they_agree_on": 3, "shifts_whose_sign_they_disagree_on": 0, "other_shifts_within_0.1_eV_of_zero_in_one_or_more": 1, "their_mean_span": "0.14 eV, or 9% of the shifts' mean size"}, "clean_face's_top_atoms'_binding_energies_in_r²SCAN_eV": ["Ru bonded to 6 Al and 4 Ru, 0.0 Å deep: 278.53", "Ru bonded to 8 Al and 6 Ru, 2.1 Å deep: 278.81"], "structure": {"about": "In Å, with z along the outward normal. The atoms with lines are numbered, and the rest of the species and the slab's nearest atoms follow.", "cell_ang": [[11.907, 0.0, 0.0], [-5.954, 8.42, 0.0], [0.0, 0.0, 22.0]], "atoms": ["B1 0.00 0.00 0.00", "Cl2 -1.52 0.00 -0.87", "Cl3 0.00 0.00 1.73", "Ru4 1.49 0.00 -3.42", "Cl 1.52 0.00 -0.87", "Ru -1.50 0.00 -3.42", "Al 2.98 -2.11 -3.52", "Al 2.98 2.10 -3.52", "Al 0.00 -2.12 -3.54", "Al 0.00 2.12 -3.54", "Al 0.00 0.00 -5.56", "Al 2.97 0.00 -5.58", "Ru 4.49 0.00 -3.52", "Ru 1.49 -2.10 -5.60", "Ru 1.49 2.09 -5.60"]}, "run_times": ["the ground state of a slab in VASP, in PBEsol and then RPBE and then r²SCAN (68 atoms): 750 s on 16 vCPUs (Intel Xeon).", "a core hole of a slab in VASP, in PBEsol and then RPBE and then r²SCAN, 4 runs (68 atoms): 1,240 to 1,802 s each on 16 vCPUs (AMD EPYC)."]}